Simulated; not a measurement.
{"formula": "Ca2Pt4Sn3Bi", "space_group": "P-4m2", "property": "plasma frequency and Fermi velocity", "method": {"name": "r²SCAN", "program": "The DFT code and BoltzTraP2 26.3.1", "known_error": "In our tests on 28 metals, its plasma frequencies missed the measured ones by 13% in the median and were mostly too high, most of all in the magnets Fe and FeSn, at 1.7 and 2.6 times the measured."}, "notes": ["BoltzTraP2 interpolated the bands from 594 irreducible k-points. The sums over the Fermi surface are at 300 K, without spin–orbit coupling. The plasma frequency is Drude's, unscreened. All electrons are taken to have one mean free path λ, which isn't calculated. Correlations that make electrons heavier are left out."], "structure": {"cell": {"a": 4.661, "c": 10.651}, "sites": [["Ca", "2g", 0, 0.5, 0.2323], ["Pt", "1a", 0, 0, 0], ["Pt", "1b", 0.5, 0.5, 0], ["Pt", "2g", 0, 0.5, 0.6363], ["Sn", "1c", 0.5, 0.5, 0.5], ["Sn", "2g", 0, 0.5, 0.8792], ["Bi", "1d", 0, 0, 0.5]], "relaxed_in": "r²SCAN", "starting_structure": "a calculated one from the Alexandria database"}, "values": {"plasma_frequency_eV": 4.62, "rms_fermi_velocity_1e5_m_per_s": 6.74, "resistivity_times_mean_free_path_1e-16_ohm_m2": 16.1, "lowest_plasma_frequency_eV": 2.8, "highest_plasma_frequency_eV": 5.3, "resistivity_times_mean_free_path_along_best_axis_1e-16_ohm_m2": 12.0, "resistivity_times_mean_free_path_along_worst_axis_1e-16_ohm_m2": 51.5}, "ground_state": {"method": "r²SCAN", "program": "dft", "energy_above_hull_meV_per_atom": 97, "magnetic_order": "none"}, "notes_on_the_results": {"notes": ["The plasma frequency is 5.30 eV in the ab plane and 2.80 along c, with a root mean square of 4.62. On their own k-mesh, these sums have 0.42 states per eV and atom at the Fermi level.", "The resistivity times λ is 12.0 × 10⁻¹⁶ Ω m² in the ab plane and 51.5 along c, with a harmonic mean of 16.1."]}, "run_times": {"this_property": ["r²SCAN single point with band energies (10 atoms, 196 k-points, bands at 40 k-points): 53 s on 4 vCPUs (Intel Xeon).", "r²SCAN single point with band energies, 6 runs (10 atoms, 196 k-points): from 12 s (bands at 228 k-points) to 68 s (bands at 320 k-points) on 16 vCPUs, summing to 3.4 min.", "BoltzTraP2, band interpolation and Boltzmann transport, 4 runs (10 atoms, 6 bands): from 6 s (40 irreducible k-points) to 10 s (594 irreducible k-points) on 4 vCPUs (AMD EPYC), summing to 29 s.", "Together these used 59 vCPU-minutes."]}}